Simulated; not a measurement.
{"formula": "Pd4AuGa", "space_group": "Cmmm", "property": "orbital make-up of the electronic states", "method": {"name": "r²SCAN, with Löwdin's projections of the states", "program": "our DFT code", "known_error": "In our tests on 61 crystals, our DFT code and VASP agreed within 0.05 eV on a centre and 1 point on a share nine times in ten, but another choice of orbitals often changes a share by 10 to 60% of itself, and typically moves a centre by 0.1 eV, or by 0.3 for an early metal's d and 0.7 for a metal's p."}, "notes": ["Our DFT code projects the states on free atoms' orbitals, made orthogonal by Löwdin's method, and our own script averages over energy, so counts and shares are approximate.", "A shell's centre is the mean energy of the middle 80% of its filled states, over all its element's atoms, and its marks are the means around their 10% and 90% points. Its count includes its share of the bonds, so a formally empty shell has one too.", "Energies are from the Fermi level, and states are counted down to −12 eV, or −17 for Ga 4s and Ga 4p. A shell may have gaps between its marks, so its centre is a mean and needn't be a level. Weight in a distant band can pull a mark far out, and the centre too.", "Densities of states are of both spins, and are converged to about 5%, except beside narrow peaks and in dips. Those at the Fermi level are averaged over about 0.1 eV, so beside a steep edge they take in its tail.", "The rest of the states lies in shells that aren't named, such as most elements' outer s, or in no orbital, as between the atoms. Most metals' empty p shells aren't projected on, so their neighbours' counts and shares take in part of that weight.", "These states are calculated without spin–orbit coupling, which would split Au 5d."], "structure": {"cell": {"a": 4.153, "b": 10.654, "c": 4.133}, "sites": [["Pd", "4i", 0, 0.3378, 0], ["Pd", "4j", 0, 0.1625, 0.5], ["Au", "2a", 0, 0, 0], ["Ga", "2c", 0.5, 0, 0.5]], "relaxed_in": "r²SCAN", "starting_structure": "a calculated one from the Alexandria database"}, "values": {"filled_shells": {"Pd 4d": {"electrons_per_atom": 9.4, "centre_eV": -2.49, "lower_mark_eV": -4.8, "upper_mark_eV": -0.8}, "Au 5d": {"electrons_per_atom": 9.6, "centre_eV": -4.51, "lower_mark_eV": -5.7, "upper_mark_eV": -1.6}, "Ga 4s": {"electrons_per_atom": 1.2, "centre_eV": -6.81, "lower_mark_eV": -8.8, "upper_mark_eV": -1.6}, "Ga 4p": {"electrons_per_atom": 2.0, "centre_eV": -4.14, "lower_mark_eV": -6.3, "upper_mark_eV": -1.2}}, "states_at_the_fermi_level_per_eV_per_atom": 0.36, "mean_states_per_eV_per_atom_in_ranges_from_the_fermi_level": {"−1.5 to 0 eV": 1.32, "−0.3 to 0 eV": 0.45, "0 to 0.3 eV": 0.32, "0 to 1.5 eV": 0.31}, "shares_at_the_fermi_level_percent": {"Pd 4d": 65, "Ga 4p": 8, "Au 5d": 7, "Ga 4s": 5, "the rest": 15}, "states_at_the_fermi_level_per_eV_per_atom_of_its_element": {"Pd 4d": 0.35, "Au 5d": 0.15, "Ga 4s": 0.11, "Ga 4p": 0.18}}, "ground_state": {"method": "r²SCAN", "program": "our DFT code", "energy_above_hull_meV_per_atom": 66, "magnetic_order": "none"}, "notes_on_the_results": {"notes": ["Within 1.5 eV of the Fermi level the density of states, per eV and atom and averaged over about 0.1 eV, is highest (1.90) at −1.15 eV. Within 1.5 eV of the Fermi level it is lowest (0.29) at the upper end of that range."]}, "run_times": {"this_property": ["Our DFT code, r²SCAN single point with density of states (6 atoms, 9×9×9 k-mesh, 4,624-point k-mesh for the density of states): 19 s on 16 vCPUs (AMD EPYC)."]}}